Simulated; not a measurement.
{"formula": "BiSb3S6", "space_group": "P2_1/m", "property": "surface energy and band edges", "of": {"face": "(1 0 0)", "termination": "Sb, with 2 S at 0.44 Å, Sb at 0.89 Å and S at 1.67 Å beneath it as cut"}, "method": {"name": "r²SCAN+rVV10 on a slab, with HSE06 for the band edges that are marked so", "program": "dft", "known_error": "In our tests on ten faces, ionisation energies were on average 0.4 eV off in HSE06 and 0.8 in r²SCAN, and up to 1.1 and 1.7 too low (MgO), and seven faces' affinities 0.3 and 0.4 eV off on average, and up to 0.9 and 1.2; the surface energy is untested."}, "notes": ["Layers, chains or molecules can stay where the learned potential left them, with forces under the limit, so the outer atoms' moves are unsure.", "The cut breaks only long contacts, 13.4 Sb–S (3.05 to 3.10 Å) per nm², for the two new faces together.", "The slab is bare and stoichiometric. A learned potential (PET-OMat) chose its cut and starting positions, from which r²SCAN+rVV10 relaxed it, with its middle held. A reconstruction may have been missed.", "The remaining notes are on the crystal's structure and ground state.", "Without spin–orbit coupling, a narrow gap in r²SCAN+rVV10 of a compound of Sb, Te, Hg or Tl can be too wide as well as too narrow.", "With spin–orbit coupling a gap in r²SCAN+rVV10 is usually too narrow, so it needn't be nearer the real one than the gap without."], "structure": {"cell": {"a": 11.314, "b": 3.868, "c": 11.591, "beta": 100.21}, "sites": [["Bi", "2e", 0.1803, 0.25, 0.0144], ["Sb", "2e", 0.3419, 0.25, 0.4112], ["Sb", "2e", 0.5783, 0.25, 0.1589], ["Sb", "2e", 0.9665, 0.25, 0.6916], ["S", "2e", 0.1245, 0.25, 0.4525], ["S", "2e", 0.2715, 0.25, 0.7945], ["S", "2e", 0.62, 0.25, 0.4437], ["S", "2e", 0.6159, 0.25, 0.9572], ["S", "2e", 0.7844, 0.25, 0.7751], ["S", "2e", 0.9591, 0.25, 0.1152]], "relaxed_in": "r²SCAN+rVV10", "starting_structure": "a calculated one from the Alexandria database", "slab": {"atoms": 40, "thickness_A": 22.3, "surface_cell": {"a": 3.87, "b": 11.59, "gamma": 90.0}}}, "values": {"surface_energy_J_per_m2": 0.3, "ionisation_energy_eV": 5.18, "electron_affinity_eV": 4.2, "ionisation_energy_hse06_eV": 5.39, "electron_affinity_hse06_eV": 3.99, "gap_at_face_eV": 0.98, "tensile_surface_stress_averaged_over_directions_N_per_m": 0.6, "outer_atoms_move_out_from_slab_middle_A": {"Sb": -0.1}}, "ground_state": {"method": "r²SCAN+rVV10", "program": "dft", "energy_above_hull_meV_per_atom": 22, "magnetic_order": "none"}, "notes_on_the_results": {"notes": ["The values leave out spin–orbit coupling, which takes the crystal's gap from 0.98 to 0.86 eV, and can move both band edges."]}, "run_times": {"this_property": ["The learned potential PET-OMat, first guess at the structure, which DFT may not use (20 atoms): 7 s on 4 vCPUs (AMD EPYC).", "The learned potential PET-OMat, screening and relaxations of candidate slabs, 3 runs (at most 128 atoms): from 45 s (1 face) to 7.8 min (13 faces) on 16 vCPUs (AMD EPYC), summing to 10 min.", "r²SCAN+rVV10 relaxation in a fixed cell, 8 runs (12 k-points, cell with vacuum): from 14 s (20 atoms, 6 steps) to 93 s (60 atoms, 8 steps) on 16 vCPUs (AMD EPYC), summing to 6.1 min.", "r²SCAN+rVV10 single point, 13 runs: from 10 s (20 atoms, 72 k-points) to 91 s (60 atoms, 16 k-points, cell with vacuum) on 16 vCPUs, summing to 6.3 min.", "r²SCAN+rVV10 single point, 2 runs (20 atoms, 10 k-points, cell with vacuum): 17 s each on 4 vCPUs (AMD EPYC).", "r²SCAN+rVV10 single point with band energies, 6 runs: from 8 s (20 atoms, 36 k-points, bands at 1 k-point) to 2.2 min (60 atoms, 16 k-points, bands at 21 k-points, cell with vacuum) on 16 vCPUs, summing to 5.2 min.", "HSE06 single point with band energies (20 atoms, 36 k-points, bands at 4 k-points): 36 s on 32 vCPUs (AMD EPYC).", "HSE06 single point, 4 runs (10 k-points, cell with vacuum): from 3.6 min (20 atoms) to 2.5 h (40 atoms) on 16 vCPUs (AMD EPYC), summing to 3.7 h.", "Together these used 67 vCPU-hours.", "These runs were for 4 cuts of its faces together."]}}